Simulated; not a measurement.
{"formula": "SrWO4", "space_group": "I4_1/a", "property": "the electronic and static permittivities, Born charges and optical vibrations at Γ", "method": {"name": "the dielectric response, starting from the crystal as relaxed in LDA", "program": "our DFT code", "run_in": "LDA", "as_run": ["Our DFT code calculated the response to a field and the vibrations at Γ by perturbation theory in LDA, for the relaxed crystal."], "by_quantity": ["birefringence: LDA, of the electrons alone, at long wavelengths; in size", "refractive index: LDA, of the electrons alone, at long wavelengths"], "in_general": "Perturbation theory gives the electronic permittivity and, except in most magnets, the Born charges. Where it can't take the ground state's functional, another stands in. Harmonic vibrations give the ions' part. Against measurements, r²SCAN's electronic permittivity was typically 5% off (HSE06's 2%), at worst 31% high or 66% low, and the top frequency 3%. Across 120 crystals, r²SCAN's static permittivity was typically 4% off below 20, and 21% above. Our DFT code gives the electrons' response and force constants. A repeat uses VASP. Our own scripts take slopes where runs give only forces or Berry phases, impose symmetry and sum rules, find the modes, and apply Gonze and Lee's formulas."}, "notes": ["Our DFT code calculated the response to a field and the vibrations at Γ by perturbation theory in LDA, for the relaxed crystal."], "values": {"electronic_permittivity": 3.76, "static_permittivity": 9.5, "refractive_index": 1.938, "birefringence": 0.019, "lowest_optical_vibration_at_Γ_in_cm⁻¹": 65, "highest_vibration_at_Γ_without_the_longitudinal_shift_in_cm⁻¹": 927, "highest_vibration_at_Γ_with_the_longitudinal_shift_in_cm⁻¹": 927}, "structure": {"origin_choice": 2, "cell": {"a": 5.338, "c": 11.576}, "sites": [["Sr", "4a", 0, 0.25, 0.125], ["W", "4b", 0, 0.25, 0.625], ["O", "16f", 0.1499, 0.0158, 0.7101]], "relaxed_in": "LDA", "starting_structure": "a calculated one from the Materials Project"}, "notes_on_the_results": {"notes": ["Electronic permittivity ε∞, with the ions held: 3.73 in the plane of a and b and 3.81 along c, with a mean of 3.76. Well below the gap and above the vibrations, the mean gives a refractive index of 1.938, and the birefringence is 0.019, with the higher index for a field along c.", "Born charges in e, as means over directions: Sr +2.86, W +4.41, O −1.82 (principal values −3.19, −1.20 and −1.07).", "Static permittivity, with the ions free and the cell held: 10.1 in the plane of a and b and 8.26 along c, with a mean of 9.51. Of the 5.75 that the ions add to the mean, 1.84 comes from the vibration at 130 cm⁻¹ (kinetic energy 94% O), 1.27 from that at 160 cm⁻¹ (67% Sr and 26% W) and 0.83 from that at 235 cm⁻¹ (90% O). The polar vibrations' mean frequency, weighted by what each adds and taken over inverse squares, is 172 cm⁻¹.", "Optical vibrations at Γ, without the longitudinal shift, run from 65 to 927 cm⁻¹, and number 33. The lowest one's kinetic energy is 80% W and 14% O, and the highest one's 100% O. With the field that a long polar wave brings, the polar vibrations reach 903 cm⁻¹ at most, so the highest frequency is still the 927 of one that isn't polar."]}, "run_times": {"this_calculation": ["Our DFT code, LDA DFPT Γ-point phonons, permittivity and Born charges with their ground state (12 atoms, 75 k-points, 75-point k-mesh for the density and further k-points of its own for the field's response): 26 s on 16 vCPUs (Intel Xeon)."]}}